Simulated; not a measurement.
{"formula": "Y2SnS", "space_group": "R3m", "property": "relaxed structure and formation energy", "method": {"name": "r²SCAN", "program": "dft", "known_error": "On compounds other than oxides and halides in our tests, it missed measured formation enthalpies by 0.06 eV per atom and volumes by 1.6% on average. Its competing phases and elements may have used any of our builds. Put on one zero, their energies agreed within 0.13 meV per atom in nine of ten, but about one magnetic run in fifty ended in another state."}, "notes": ["A learned potential took the relaxation's first steps, and DFT finished it. No distortion of lower symmetry was looked for, except any that an order of spins or orbitals brings, so the crystal may be unstable against one.", "The values with spin–orbit coupling rest on a further run, with no atom moved. All the others leave it out.", "The hull is built from a list of measured and predicted phases of these elements, in the same method. Most of those were relaxed by a learned potential and then loosely by DFT, which in a few left the potential's cell as it was.", "In our tests the cohesive energies of 22 transition metals missed by 0.4 eV per atom on average, and a compound carries its elements' errors in proportion.", "The states at the Fermi level are averaged over about 0.1 eV.", "A label such as Y1 counts that element's sites, in the structure's order.", "The formation energy is relative to hcp Y (ferromagnetic in r²SCAN, unlike the real metal; the moments lower that metal by about 40 meV per Y atom), grey Sn and orthorhombic S₈.", "Our list of phases has no other structure of this formula, so none was compared."], "values": {"formation_energy_eV_per_atom": -1.452, "energy_above_hull_meV_per_atom": 138, "cohesive_energy_eV_per_atom": 5.07, "band_gap_eV": 0.0, "states_at_fermi_level_per_eV_per_atom": 0.55, "unenhanced_sommerfeld_coefficient_mJ_per_K2_per_mol_of_atoms": 1.3, "density_g_per_cm3": 5.48, "volume_Å3_per_atom": 24.88, "magnetic_order": "none", "list_of_orders": [{"order": "parallel spins", "energy_meV_per_magnetic_atom": -4.0}, {"order": "no moments", "energy_meV_per_magnetic_atom": 0}], "formation_energy_with_spin_orbit_eV_per_atom": -1.453, "band_gap_with_spin_orbit_eV": 0.0, "states_at_fermi_level_with_spin_orbit_per_eV_per_atom": 0.55, "dimensions_of_bonding": 3, "is_polar": true, "nearest_neighbours_Å": {"Y–S": 2.71, "Y–Sn": 3.2}, "neighbours": {"Y1": "3 S at 2.71 Å and 3 Sn at 3.20 Å", "Y2": "3 S at 2.75 Å and 3 Sn at 3.22 Å", "Sn": "6 Y (3 at 3.20 and 3 at 3.22 Å) [distorted trigonal prism]", "S": "6 Y (3 at 2.71 and 3 at 2.75 Å) [SY₆ octahedron]"}, "shortest_distances_of_other_pairs_Å": {"Y–Y": 3.81, "Sn–Sn": 3.81}, "lowest_mixture_of_other_formulas": [{"formula": "Y5Sn3S", "space_group": "P6_3/mcm", "share_of_atoms": 0.562, "formation_energy_eV_per_atom": -1.273, "structure_is_by_analogy": true}, {"formula": "Y5S6", "space_group": "C2/m", "share_of_atoms": 0.344, "formation_energy_eV_per_atom": -2.368, "structure_is_from": "Alexandria"}, {"formula": "YSn2", "space_group": "Cmcm", "share_of_atoms": 0.094, "formation_energy_eV_per_atom": -0.639, "structure_is_from": "the Materials Project"}], "energy_above_that_mixture_meV_per_atom": 138}, "structure": {"cell": {"a": 3.813, "c": 23.712}, "sites": [["Y", "3a", 0, 0, 0], ["Y", "3a", 0, 0, 0.1971], ["Sn", "3a", 0, 0, 0.4312], ["S", "3a", 0, 0, 0.5998]], "relaxed_in": "r²SCAN", "before_relaxation": {"source": "a calculated one from the Alexandria database", "space_group": "R3m", "cell": {"a": 3.802, "c": 23.949}, "sites": [["Y", "3a", 0, 0, 0], ["Y", "3a", 0, 0, 0.1975], ["Sn", "3a", 0, 0, 0.4315], ["S", "3a", 0, 0, 0.5996]]}}, "notes_on_the_results": {"notes": ["Through its 3 S, each Y shares edges with 3 Y, and corners with 9 Y (Y–S–Y 88 to 179°). That count leaves out Sn.", "This is the lowest state found from six collinear starts. The list's distances and energies, per magnetic atom, are from rougher runs with fewer k-points, on the structure relaxed from parallel spins. With the two compared states relaxed and with the full k-points, the lowest of them loses its moments. The atoms that count as magnetic here are half of the Y."]}, "run_times": {"relaxation_and_ground_state": ["The learned potential PET-MAD, first guess at the structure, which DFT may not use (4 atoms): 7 s on 4 vCPUs (AMD EPYC).", "r²SCAN single point, 7 runs: from 6 s (4 atoms, 100 k-points, spin-polarised) to 26 s (8 atoms, 196 k-points, spin-polarised, light settings) on 4 vCPUs (Intel Xeon), summing to 94 s.", "r²SCAN single point, 2 runs (8 atoms, 196 k-points, spin-polarised, light settings): 10 to 17 s each on 16 vCPUs (Intel Xeon).", "r²SCAN relaxation (4 atoms, 400 k-points, spin-polarised, 5 steps): 27 s on 4 vCPUs (Intel Xeon).", "r²SCAN relaxation, 5 runs (4 atoms, 2,700 k-points, 5 steps): from 25 s to 2.6 min (spin-polarised) on 16 vCPUs (Intel Xeon), summing to 6.3 min.", "r²SCAN single point with band energies (4 atoms, 400 k-points, bands at 276 k-points): 39 s on 4 vCPUs (Intel Xeon).", "r²SCAN single point with density of states (4 atoms, 1,350 k-points): 12 s on 4 vCPUs (Intel Xeon).", "r²SCAN+SOC single point with density of states (4 atoms, 1,350 k-points): 21 s on 16 vCPUs (Intel Xeon).", "Together these used 2.1 vCPU-hours."]}}